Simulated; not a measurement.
{"formula": "C12H10AgN5O3", "space_group": "P-1", "property": "electric field gradients and quadrupole couplings", "method": {"name": "r²SCAN+rVV10", "program": "dft", "known_error": "In our tests on 74 crystals, 83 quadrupole couplings of various elements lay typically 10% from the measured ones, and within 25% four times in five, though small ones can be far off."}, "notes": ["The gradients are for atoms at rest. Vzz is the tensor's principal value of largest size. A coupling is the size of eQVzz/h, for the isotope's tabulated quadrupole moment Q (Stone, IAEA, INDC(NDS)-0833, 2021). A site's number counts its element's sites in the structure's order.", "Our tests had no ²H, and no ¹⁴N in a molecule. Where water or a CH₃, NH₃ or NH₄ group turns, a measured coupling is an average, and can be far smaller.", "The remaining notes are on the crystal's structure and ground state.", "r²SCAN+rVV10 puts Cu's and Ag's filled d levels too high, so such a compound's gap is typically 0.6 to 1.1 eV too narrow, and can close."], "caution": "Some of these results are doubtful; see the notes after them.", "structure": {"cell": {"a": 8.63, "b": 8.875, "c": 9.258, "alpha": 108.01, "beta": 101.3, "gamma": 108.62}, "sites": [["Ag", "2i", 0.105, 0.2717, 0.5102], ["C", "2i", 0.0983, 0.6785, 0.2409], ["C", "2i", 0.1287, 0.8364, 0.2261], ["C", "2i", 0.1464, 0.2752, 0.1632], ["C", "2i", 0.1694, 0.5669, 0.1661], ["C", "2i", 0.2317, 0.8746, 0.1346], ["C", "2i", 0.2755, 0.6059, 0.0751], ["C", "2i", 0.3052, 0.763, 0.0625], ["C", "2i", 0.3132, 0.293, 0.2694], ["C", "2i", 0.4453, 0.2524, 0.488], ["C", "2i", 0.4577, 0.3162, 0.2195], ["C", "2i", 0.4023, 0.7007, 0.6945], ["C", "2i", 0.4121, 0.7395, 0.5617], ["O", "2i", 0.1612, 0.0145, 0.6072], ["O", "2i", 0.2158, 1.0166, 0.8481], ["O", "2i", 0.3056, 0.2586, 0.8154], ["N", "2i", 0.0072, 0.6034, 0.324], ["N", "2i", 0.0171, 0.455, 0.3041], ["N", "2i", 0.1133, 0.4307, 0.2089], ["N", "2i", 0.2287, 0.0967, 0.7583], ["N", "2i", 0.3098, 0.2683, 0.4051], ["H", "2i", 0.0368, 0.1728, 0.1662], ["H", "2i", 0.0776, 0.9248, 0.287], ["H", "2i", 0.1487, 0.2415, 0.0401], ["H", "2i", 0.2587, 0.9931, 0.1156], ["H", "2i", 0.3305, 0.5193, 1.0187], ["H", "2i", 0.3897, 0.8051, 0.9975], ["H", "2i", 0.2893, 0.6901, 0.732], ["H", "2i", 0.3109, 0.7652, 0.4984], ["H", "2i", 0.4349, 0.2297, 0.595], ["H", "2i", 0.4536, 0.3367, 0.1096]], "relaxed_in": "r²SCAN+rVV10", "starting_structure": "a measured one from the Crystallography Open Database"}, "values": {"sites": {"Ag": {"Vzz_1e21_V_per_m2": -17.7, "asymmetry": 0.29}, "C1": {"Vzz_1e21_V_per_m2": -2.17, "asymmetry": 0.29}, "C2": {"Vzz_1e21_V_per_m2": 2.66, "asymmetry": 0.33}, "C3": {"Vzz_1e21_V_per_m2": 3.69, "asymmetry": 0.49}, "C4": {"Vzz_1e21_V_per_m2": -2.64, "asymmetry": 0.03}, "C5": {"Vzz_1e21_V_per_m2": 3.03, "asymmetry": 0.14}, "C6": {"Vzz_1e21_V_per_m2": 2.4, "asymmetry": 0.52}, "C7": {"Vzz_1e21_V_per_m2": 3.11, "asymmetry": 0.04}, "C8": {"Vzz_1e21_V_per_m2": 2.28, "asymmetry": 0.86}, "C9": {"Vzz_1e21_V_per_m2": 3.17, "asymmetry": 0.89}, "C10": {"Vzz_1e21_V_per_m2": 3.02, "asymmetry": 0.15}, "C11": {"Vzz_1e21_V_per_m2": 4.13, "asymmetry": 0.05}, "C12": {"Vzz_1e21_V_per_m2": 3.2, "asymmetry": 0.04}, "O1": {"Vzz_1e21_V_per_m2": 21.7, "asymmetry": 0.73, "isotope": "17O", "quadrupole_coupling_size_MHz": 13.4, "highest_NQR_line_MHz": 3.7}, "O2": {"Vzz_1e21_V_per_m2": 21.4, "asymmetry": 0.92, "isotope": "17O", "quadrupole_coupling_size_MHz": 13.2, "highest_NQR_line_MHz": 3.55}, "O3": {"Vzz_1e21_V_per_m2": 21.4, "asymmetry": 0.88, "isotope": "17O", "quadrupole_coupling_size_MHz": 13.2, "highest_NQR_line_MHz": 3.57}, "N1": {"Vzz_1e21_V_per_m2": -6.21, "asymmetry": 0.8, "Vzz_axis": "at 67° to its shortest bond (to N)", "isotope": "14N", "quadrupole_coupling_size_MHz": 3.07, "highest_NQR_line_MHz": 2.92}, "N2": {"Vzz_1e21_V_per_m2": -8.84, "asymmetry": 0.67, "Vzz_axis": "at 48° to its shortest bond (to N)", "isotope": "14N", "quadrupole_coupling_size_MHz": 4.37, "highest_NQR_line_MHz": 4.01}, "N3": {"Vzz_1e21_V_per_m2": -6.43, "asymmetry": 0.51, "Vzz_axis": "at 90° to its shortest bond (to N)", "isotope": "14N", "quadrupole_coupling_size_MHz": 3.18, "highest_NQR_line_MHz": 2.79}, "N4": {"Vzz_1e21_V_per_m2": -0.32, "asymmetry": 0.95, "Vzz_axis": "at 89° to its shortest bond (to O)", "isotope": "14N", "quadrupole_coupling_size_MHz": 0.159, "highest_NQR_line_MHz": 0.157}, "N5": {"Vzz_1e21_V_per_m2": -6.39, "asymmetry": 0.18, "Vzz_axis": "at 58° to its shortest bond (to C)", "isotope": "14N", "quadrupole_coupling_size_MHz": 3.16, "highest_NQR_line_MHz": 2.51}, "H1": {"Vzz_1e21_V_per_m2": 2.49, "asymmetry": 0.06, "isotope": "2H", "quadrupole_coupling_size_MHz": 0.172, "highest_NQR_line_MHz": 0.132}, "H2": {"Vzz_1e21_V_per_m2": 2.85, "asymmetry": 0.06, "isotope": "2H", "quadrupole_coupling_size_MHz": 0.197, "highest_NQR_line_MHz": 0.151}, "H3": {"Vzz_1e21_V_per_m2": 2.62, "asymmetry": 0.06, "isotope": "2H", "quadrupole_coupling_size_MHz": 0.181, "highest_NQR_line_MHz": 0.138}, "H4": {"Vzz_1e21_V_per_m2": 2.89, "asymmetry": 0.07, "isotope": "2H", "quadrupole_coupling_size_MHz": 0.2, "highest_NQR_line_MHz": 0.153}, "H5": {"Vzz_1e21_V_per_m2": 2.82, "asymmetry": 0.08, "isotope": "2H", "quadrupole_coupling_size_MHz": 0.195, "highest_NQR_line_MHz": 0.15}, "H6": {"Vzz_1e21_V_per_m2": 2.9, "asymmetry": 0.06, "isotope": "2H", "quadrupole_coupling_size_MHz": 0.2, "highest_NQR_line_MHz": 0.153}, "H7": {"Vzz_1e21_V_per_m2": 2.78, "asymmetry": 0.04, "isotope": "2H", "quadrupole_coupling_size_MHz": 0.192, "highest_NQR_line_MHz": 0.146}, "H8": {"Vzz_1e21_V_per_m2": 2.9, "asymmetry": 0.05, "isotope": "2H", "quadrupole_coupling_size_MHz": 0.2, "highest_NQR_line_MHz": 0.152}, "H9": {"Vzz_1e21_V_per_m2": 2.74, "asymmetry": 0.08, "isotope": "2H", "quadrupole_coupling_size_MHz": 0.189, "highest_NQR_line_MHz": 0.146}, "H10": {"Vzz_1e21_V_per_m2": 2.78, "asymmetry": 0.08, "isotope": "2H", "quadrupole_coupling_size_MHz": 0.192, "highest_NQR_line_MHz": 0.148}}}, "ground_state": {"method": "r²SCAN+rVV10", "program": "dft", "energy_above_hull_meV_per_atom": 388, "magnetic_order": "none"}, "notes_on_the_results": {"notes": ["By Löwdin's projections, N2's p orbital along the axis of Vzz holds 1.46 electrons, and the two across it 1.06 each on average; N3's p orbital along the axis of Vzz holds 1.46 electrons, and the two across it 1.14 each on average; N5's p orbital along the axis of Vzz holds 1.55 electrons, and the two across it 1.20 each on average. These counts move charge from anions to cations, so they compare only between sites with like neighbours, and to about 0.03 electron. In our tests such counts followed large changes of a gradient, but not always those of about 10%.", "Where the asymmetry is near 1, Vzz's sign and axis say little.", "The remaining notes are on the crystal's structure and ground state.", "The crystal's relaxation moved far from the starting structure.", "Its volume ends 10% smaller than in the measured structure from which it began. The calculation leaves out thermal and zero-point expansion."]}, "run_times": {"this_property": ["r²SCAN+rVV10 single point with electric field gradients (62 atoms, 80 k-points): 30 s on 16 vCPUs (Intel Xeon).", "r²SCAN+rVV10 single point (62 atoms, 80 k-points): 67 s on 16 vCPUs (Intel Xeon).", "Together these used 26 vCPU-minutes."]}}